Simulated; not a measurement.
{"formula": "Mg3FeAl12Si4O24(BO3)4", "space_group": "Pm", "property": "effective masses", "method": {"name": "r²SCAN+U without spin–orbit coupling or phonons, as the bare bands' conductivity masses, averaged over each edge's carriers at 300 K", "program": "The DFT code and BoltzTraP2 26.3.1"}, "notes": ["A carrier's mass is the harmonic mean over directions.", "The distance to the next band is the least at one k-point, among the states within 0.1 eV of the edge.", "The moments are held in their order, which a real crystal may have lost at 300 K. Another order, even of nearly the same energy, can halve or double a heavy mass.", "Values are capped at 50 mₑ. A heavier mass is only rough, and the interpolation's noise can make it far too light.", "These masses can depend strongly on the U, and with the same U two codes differed by a quarter in one of our tests. Real carriers in such a crystal may hop as small polarons, which are left out.", "The remaining notes are on the crystal's structure and ground state.", "In our tests on oxides, the gap in r²SCAN with a U missed measured ones by 0.5 eV on average, and was about as often too wide as too narrow.", "r²SCAN+U can choose the wrong magnetic order, or give one to a crystal that really has none."], "caution": "Some of these results are doubtful; see the notes after them.", "values": {"electron_mass_mₑ": 1.6, "electron_masses_by_direction_mₑ": {"at 2° from c": 1.5, "along b": 1.7, "at 2° from the normal to the bc plane": 1.7}, "electron_density_of_states_mass_mₑ": 1.1, "effective_density_of_conduction_states_at_300_K_per_cm3": 2.9e+19, "distance_to_the_next_conduction_band_of_its_spin_eV": 0.24, "hole_mass_mₑ": "over 50", "hole_masses_by_direction_mₑ": {"along c": "over 50", "along b": "over 50", "along a": "over 50"}, "hole_density_of_states_mass_mₑ": 15, "effective_density_of_valence_states_at_300_K_per_cm3": 1.5e+21, "distance_to_the_next_valence_band_of_its_spin_eV": 1.13}, "structure": {"cell": {"a": 10.348, "b": 5.759, "c": 11.003, "beta": 90.19}, "sites": [["Mg", "1a", 0.0004, 0, -0.0007], ["Mg", "1a", 0.3147, 0, 0.5004], ["Mg", "1b", 0.4995, 0.5, 0.9381], ["Fe", "1b", 0.8077, 0.5, 0.4364], ["Al", "1a", 0.1339, 0, 0.7716], ["Al", "1a", 0.1821, 0, 0.2712], ["Al", "1b", 0.6344, 0.5, 0.1651], ["Al", "1b", 0.6811, 0.5, 0.6694], ["Al", "2c", 0.4085, 0.2498, 0.2195], ["Al", "2c", 0.4069, 0.2499, 0.7199], ["Al", "2c", 0.909, 0.2499, 0.2171], ["Al", "2c", 0.9075, 0.2497, 0.7191], ["Si", "1a", 0.3415, 0, 0.9564], ["Si", "1a", 0.975, 0, 0.4552], ["Si", "1b", 0.4709, 0.5, 0.4833], ["Si", "1b", 0.8414, 0.5, 0.9817], ["B", "1a", 0.6576, 0, 0.2197], ["B", "1a", 0.6582, 0, 0.7205], ["B", "1b", 0.1562, 0.5, 0.7187], ["B", "1b", 0.1598, 0.5, 0.2177], ["O", "1a", 0.0276, 0, 0.195], ["O", "1a", 0.1335, 0, 0.4308], ["O", "1a", 0.183, 0, 0.9312], ["O", "1a", 0.2887, 0, 0.6975], ["O", "1a", 0.3618, 0, 0.3197], ["O", "1a", 0.3826, 0, 0.0995], ["O", "1a", 0.5282, 0, 0.7164], ["O", "1a", 0.7874, 0, 0.215], ["O", "1a", 0.9327, 0, 0.5979], ["O", "1a", 0.9548, 0, 0.8186], ["O", "1b", 0.03, 0.5, 0.2198], ["O", "1b", 0.2861, 0.5, 0.723], ["O", "1b", 0.4334, 0.5, 0.3396], ["O", "1b", 0.4551, 0.5, 0.1192], ["O", "1b", 0.5256, 0.5, 0.7425], ["O", "1b", 0.629, 0.5, 0.5105], ["O", "1b", 0.6827, 0.5, 0.0057], ["O", "1b", 0.7908, 0.5, 0.2361], ["O", "1b", 0.8602, 0.5, 0.6215], ["O", "1b", 0.8821, 0.5, 0.839], ["O", "2c", 0.0882, 0.295, 0.7177], ["O", "2c", 0.228, 0.2951, 0.2177], ["O", "2c", 0.4, 0.2276, 0.8905], ["O", "2c", 0.413, 0.2724, 0.5491], ["O", "2c", 0.5893, 0.2051, 0.2207], ["O", "2c", 0.7265, 0.2045, 0.7214], ["O", "2c", 0.9004, 0.2715, 0.0467], ["O", "2c", 0.9184, 0.228, 0.3873]], "relaxed_in": "r²SCAN+U (U = 2.5 eV on Fe)", "starting_structure": "a calculated one from the Materials Project"}, "ground_state": {"method": "r²SCAN+U", "program": "dft", "energy_above_hull_meV_per_atom": 0, "magnetic_order": "antiferromagnetic"}, "notes_on_the_results": {"notes": ["Holes: 11000 mₑ along c, 18000 along b and over 100000 along a, with a harmonic mean of 19000. Their density-of-states mass, with all bands and valleys, is 15.0 mₑ. At the edge's own wavevector, the next band of its spin lies 1.14 eV lower. Among the states within 0.1 eV of the edge, that vertical distance falls to about 1.13 eV.", "The magnetic cell is twice as large as the crystal's primitive cell. That folds the bands, so the next band can be the same one, brought from another wavevector."], "on_the_method": {"known_error": "We have no test on magnets or on bands as narrow as its holes', whose masses depend strongly on the functional and the U, and whose real carriers often hop as small polarons."}}, "run_times": {"this_property": ["r²SCAN+U single point with band energies, 7 runs (120 atoms, 32 k-points, spin-polarised): from 3.6 min (bands at 20 k-points) to 17 min (bands at 160 k-points) on 16 vCPUs (AMD EPYC), summing to 79 min.", "BoltzTraP2, band interpolation and Boltzmann transport (120 atoms, 8 bands, 87 irreducible k-points): 2 s on 4 vCPUs (Intel Xeon).", "Together these used 21 vCPU-hours."]}}